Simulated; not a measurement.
{"formula": "YCo3Si2", "space_group": "P6/mmm", "property": "optical response and colour of a metal", "method": {"name": "r²SCAN", "program": "dft", "known_error": "In our tests on 21 metals, its reflectance near 633 nm missed the measured one by 4 percentage points in the median, but by 19 to 28 in copper, TiN and AuAl₂, and in an earlier test by 38 in VN."}, "notes": ["The spectrum is that of independent particles, without local fields or spin–orbit coupling. The free electrons' damping isn't calculated, but taken as 0.1 eV. The transitions between bands are smeared by 0.1 eV, and their lifetimes, which would smooth peaks and dips, are left out.", "A reflectance is a flat surface's at normal incidence, and the colour is that of its mirror reflection in daylight. They and ε are means over polarisations. The film is free-standing and has that mean ε, and the sunlight is AM1.5G. The sphere is far smaller than the wavelength, and a value for a range is a mean over photon energy.", "The lowest plasmon is taken as the first energy at which ε₁ rises through zero with an ε₂ under 2, or under 5 if that zero is sharp. The strongest peak of energy loss can lie far higher. Over 8 eV ε₁ often grazes zero, so the plasmon can be many eV wide, and another zero could have counted. Its energy hasn't been tested against measurement.", "The remaining notes are on the crystal's structure and ground state.", "r²SCAN puts the magnetic metals Cr, Fe and Co too low in energy beside many of their compounds, so one that has been made can seem unstable, most of all where that element is among its competing phases."], "caution": "The crystal's structure or ground state is in some doubt; see the notes after the results.", "structure": {"cell": {"a": 5.16, "c": 3.476}, "sites": [["Y", "1a", 0, 0, 0], ["Co", "3g", 0.5, 0, 0.5], ["Si", "2c", "1/3", "2/3", 0]], "relaxed_in": "r²SCAN", "starting_structure": "a calculated one from the Open Quantum Materials Database"}, "values": {"unscreened_plasma_energy_of_free_electrons_eV": 4.4, "least_unscreened_plasma_energy_over_polarisations_eV": 2.61, "polarisation_of_plasmon_and_onset": "along c", "lowest_plasmon_eV": 18.75, "interband_onset_eV": null, "reflectance_percent": {"450 nm": 40, "550 nm": 46, "633 nm": 52, "650 nm": 53}, "permittivity_at_633_nm": {"ε1": -2.9, "ε2": 14}, "interband_ε2": {"0.5 eV": 76, "0.75 eV": 30, "1 eV": 28, "1.25 eV": 20, "1.5 eV": 17, "2 eV": 13, "3 eV": 10, "5 eV": 8.6}, "plasmonic_quality_−ε1/ε2_at_633_nm": 0.22, "colour_CIELAB": {"L*": 74, "a*": 3, "b*": 6, "C*": 7}, "sunlight_absorbed_by_an_opaque_piece_percent": 43, "daylight_through_a_10_nm_film_percent": 36, "width_of_hyperbolic_range_eV": 0.0, "absorption_of_a_small_sphere_in_water_um2_per_um3": {"400 to 700 nm": 20, "700 to 1350 nm": 5.3}, "mean_interband_ε2_from_800_to_2500_nm": 29}, "ground_state": {"method": "r²SCAN", "program": "dft", "energy_above_hull_meV_per_atom": 46, "magnetic_order": "none"}, "notes_on_the_results": {"notes": ["The free electrons' plasma energy is 4.40 eV (2.6 across c and 6.7 along c). The plasmon is given for light polarised along c, where the crystal conducts best. That polarisation's ε₁ first rises through zero at 3.86 eV, but with an ε₂ of 8.0 that is too damped to count as a plasmon. The lowest zero that is sharp, or has little loss, is the plasmon at 18.75 eV.", "Up to 8 eV, the mean ε₂ of the transitions between bands has a local peak of 10 at 4.7 eV. For light polarised along c, the ε₂ of the transitions between bands is already over 1 at 0.3 eV, the lowest energy that is looked at, so no onset is given. A clear window, in which it stays under 1 just above the plasmon, is looked for only where the plasmon lies under 5 eV.", "Between 0.5 and 5 eV, a small sphere of it in water absorbs with its most prominent peak at 3.96 eV, where its cross-section for each volume is 41 μm² per μm³ and ε is 1.4 + 6.4i for the polarisation that absorbs most. The sphere's plasmon needs ε₁ near −3.5 and a small ε₂.", "From 4.65 eV to 7.31 eV, ε₁ is negative for one polarisation and positive for another, and that is the widest of several such stretches. But to count as hyperbolic it has to be larger in size than ε₂ in both, and no such range is 0.05 eV wide. Within that stretch it comes nearest at 5.21 eV, where ε is 4.1 + 7.9i across c and −4.6 + 8.8i along c.", "The remaining notes are on the crystal's structure and ground state.", "Another structure of this formula, one built by analogy with a form of ErCo₃Si₂, in space group Imma, lies 21 meV per atom below the crystal."]}, "run_times": {"this_property": ["r²SCAN single point with independent-particle optics (6 atoms, 1,053 k-points, 83 bands, k·p interpolation between the k-points): 73 s on 4 vCPUs (Intel Xeon)."]}}